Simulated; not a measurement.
{"formula": "SmTbO2Br2", "space_group": "P4mm", "property": "refractive index and optical absorption", "method": {"name": "r²SCAN+rVV10 by independent particles, moved to HSE06's gap, without excitons, local fields, phonons or spin–orbit coupling", "program": "our DFT code", "known_error": "We have no test with 4f electrons held in the core, and in our tests on 54 other crystals with direct gaps over 1.2 eV, it missed the refractive index measured below the gap by 3% on average."}, "notes": ["Local fields would lower the index and the absorption most for light polarised perpendicular to its layers. In our tests on four layered semiconductors, that index less the one within the layers was 0.2 to 0.6 too high, so a large birefringence may be half the real one, and a small one many times too small or of the wrong sign. The 4f electrons of Sm and Tb are held in the core, so every transition from or to them is missing, and the real crystal can absorb light below these onsets.", "The remaining notes are on the crystal's structure and ground state.", "Sm and Tb are calculated as trivalent, with their 4f electrons held in the core, so those moments and levels are left out. Their PAW files are pslibrary's, regenerated with an added f projector that was set by agreement with VASP.", "The gap in r²SCAN+rVV10 is usually too narrow, unless a real 4f level lies inside it."], "structure": {"cell": {"a": 3.888, "c": 8.074}, "sites": [["Sm", "1a", 0, 0, 0], ["Tb", "1b", 0.5, 0.5, 0.2866], ["O", "2c", 0.5, 0, 0.1482], ["Br", "1a", 0, 0, 0.4858], ["Br", "1b", 0.5, 0.5, 0.8034]], "relaxed_in": "r²SCAN+rVV10", "starting_structure": "a calculated one from the Open Quantum Materials Database"}, "values": {"refractive_index_at_long_wavelengths": 2.01, "electronic_permittivity": 4.05, "refractive_index_at_589_nm": 2.05, "refractive_index_at_589_nm_by_polarisation": {"across c": 2.08, "along c": 1.99}, "birefringence_at_long_wavelengths": 0.086, "birefringence_at_589_nm": 0.092, "abbe_number": 37, "onset_of_direct_absorption_at_1_per_μm_eV": 6.1, "onset_above_band_gap_eV": 0.56, "onset_of_direct_absorption_at_10_per_μm_eV": 6.36, "direct_absorption_at_589_nm_per_μm": 0, "efficiency_of_an_ideal_solar_cell_0.5_μm_thick_by_direct_absorption_percent": 0.0}, "ground_state": {"method": "r²SCAN+rVV10", "program": "our DFT code", "energy_above_hull_meV_per_atom": 3, "magnetic_order_without_4f_moments": "none"}, "notes_on_the_results": {"notes": ["Every transition is moved up by 0.73 eV, which makes the least direct gap 5.54 eV, as in HSE06. That is also its band gap.", "The transition across r²SCAN+rVV10's least direct gap, at Γ, is weak: its Kane energy 2|p|²/m is 0.09 eV, as a mean over polarisations (0.00 across c and 0.28 along c). The first transition at that point whose mean Kane energy is 1 eV or more lies 0.53 eV higher.", "Direct absorption that is under 1 per μm, but can still matter in a thick piece, begins at the least direct gap of 5.54 eV.", "Some polarisation reaches 1 per μm at 6.04 eV, and at 6.13 eV all of them do, a spread of 0.10 eV. By axis, it is first reached at 6.13 eV across c and 6.04 eV along c.", "Up to 13 eV, the mean ε₂, smoothed by 0.1 eV, has peaks of 6.9 at 7.6 eV and 8.3 at 9.3 eV.", "The onsets share the error of HSE06's gap. In our tests on crystals other than halides to which it gave 4 to 6 eV, HSE06 missed 14 measured band gaps by 0.4 eV on average, nearly always too narrow, and 28 edges of absorption by as much, either way.", "The remaining notes are on the crystal's structure and ground state.", "Sm's empty 4f level may really lie below the conduction band, and narrow the gap. Tb's filled 4f level can really lie above the anions' bands, and narrow the gap greatly."]}, "run_times": {"this_property": ["Our DFT code, HSE06 single point with band energies (6 atoms, 75 k-points, bands at 4 k-points): 56 s on 16 vCPUs (Intel Xeon).", "Our DFT code, r²SCAN+rVV10 single point with independent-particle optics (6 atoms, 128 k-points, 59 bands, k·p interpolation between the k-points): 37 s on 4 vCPUs (Intel Xeon).", "Our DFT code, r²SCAN+rVV10 single point with independent-particle optics (6 atoms, 128 k-points, 1 k-point for the optics, 25 empty bands): 13 s on 4 vCPUs (Intel Xeon).", "Together these used 18 vCPU-minutes."]}}